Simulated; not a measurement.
{"material": "amorphous Hf₀.₈Be₀.₂O₁.₈ on 4H-SiC", "family": "amorphous insulators on GaN and silicon carbide", "design": {"channel": "4H-SiC", "host": "Hf", "guest": "Be", "share": 0.2, "nitrogen": 0}, "what": "one periodic stack of amorphous Hf₀.₈Be₀.₂O₁.₈ and 4H-SiC(0001), with two interfaces", "formula": "Be7Hf28C120H24O75Si120", "method": "Quenched from the melt with the learned potential PET-MAD, and partly relaxed in r²SCAN with the channel's inner planes held. The barriers use this stack's line-up, HSE06 edges for the channel, and dielectric-dependent PBE0 edges for the vibrating glass. The channel is two mirrored halves, whose backs are capped with hydrogen and face each other across a gap.", "check_against_measurements": {"summary": "Barriers for holes were compared with 18 photoemission values from three groups, mostly of simple oxides on GaN. A change of insulator within one group's values was 0.63 eV off, against 1.03 eV for predicting no change, but among the metal oxides alone it was hardly better than predicting no change. Barriers for electrons failed the same check (1.6 eV off, no better than no change), and oxynitrides, the interface's own dipole and the other properties are unchecked.", "properties": {"barrier for holes": {"bar": "missed, with an error in a change of 0.63 eV, where 0.5 was allowed and predicting no change gives 1.03", "least_change_taken_as_resolved": "0.65 eV"}}, "failed": {"barrier for electrons": "an error in a change of 1.63 eV, against a bar of 0.50 and 1.60 for predicting no change"}}, "caveats": ["The hybrid's gaps of these glasses can miss those of real films by about 2 eV either way. Silica's is 9.9 eV against a measured 8.9 (Afanas'ev and Stesmans, 2000), and MgO's barriers on GaN are 2.3 eV for holes and 0.1 for electrons, against a measured 1.2 and 2.8 (Supardan and colleagues, 2019)."], "caution": "Some of these results are doubtful; see the notes after them.", "against_photoemission": "This very pair wasn't compared. In the check's HfO₂ on 4H-SiC, the insulator's conduction edge over the channel's valence edge is 0.23 eV above one group's measured value, and the barrier for holes is 0.57 eV above one group's measured value. This design may miss by another amount.", "quench_ps": 14.1, "barriers_ev": {"electrons": 1.135, "holes": 1.99}, "r2scan_gap_at_one_k_point_ev": 2.844, "largest_force_left_ev_angstrom": 0.113, "structure_from_learned_potential": {"lattice_angstrom": [[9.228, 5.328, 0.0], [-9.228, 5.328, 0.0], [0.0, 0.0, 43.424]], "sites_fractional": [["Si", 0.0032, 0.5009, 0.6309], ["Si", 0.1658, 0.8332, 0.6311], ["Si", 0.9964, 0.9964, 0.6317], ["Si", 0.1667, 0.3316, 0.6307], ["Si", 0.3304, 0.6624, 0.6334], ["Si", 0.3321, 0.1676, 0.6308], ["Si", 0.4999, 0.5038, 0.6304], ["Si", 0.6699, 0.8411, 0.6321], ["Si", 0.5005, 0.0041, 0.6321], ["Si", 0.665, 0.3373, 0.6308], ["Si", 0.8344, 0.6687, 0.6299], ["Si", 0.8331, 0.1741, 0.6321], ["C", 0.1678, 0.6676, 0.6171], ["C", 0.3335, 0.0004, 0.6171], ["C", 0.1637, 0.1633, 0.6171], ["C", 0.3326, 0.5, 0.6164], ["C", 0.4988, 0.8341, 0.619], ["C", 0.4994, 0.3358, 0.6164], ["C", 0.6683, 0.6725, 0.6168], ["C", 0.8345, 0.0061, 0.6174], ["C", 0.6656, 0.17, 0.6168], ["C", 0.8346, 0.5007, 0.617], ["C", 0.0002, 0.834, 0.6159], ["C", 0.0003, 0.3343, 0.6165], ["Si", 0.167, 0.6666, 0.5735], ["Si", 0.3335, 0.9999, 0.5734], ["Si", 0.1658, 0.1658, 0.5734], ["Si", 0.3331, 0.5002, 0.5732], ["Si", 0.4995, 0.8331, 0.5741], ["Si", 0.4998, 0.3336, 0.573], ["Si", 0.6669, 0.6682, 0.5732], ["Si", 0.8337, 0.0013, 0.5735], ["Si", 0.6663, 0.1671, 0.5732], ["Si", 0.8336, 0.4999, 0.5731], ["Si", 0.0001, 0.8336, 0.5729], ["Si", 0.9999, 0.3333, 0.5731], ["C", 0.1667, 0.5, 0.5587], ["C", 0.3333, 0.8333, 0.5587], ["C", 0.1667, 1.0, 0.5587], ["C", 0.3333, 0.3333, 0.5587], ["C", 0.5, 0.6667, 0.5587], ["C", 0.5, 0.1667, 0.5587], ["C", 0.6667, 0.5, 0.5587], ["C", 0.8333, 0.8333, 0.5587], ["C", 0.6667, 1.0, 0.5587], ["C", 0.8333, 0.3333, 0.5587], ["C", 0.0, 0.6667, 0.5587], ["C", 0.0, 0.1667, 0.5587], ["Si", 0.1667, 0.5, 0.5151], ["Si", 0.3333, 0.8333, 0.5151], ["Si", 0.1667, 1.0, 0.5151], ["Si", 0.3333, 0.3333, 0.5151], ["Si", 0.5, 0.6667, 0.5151], ["Si", 0.5, 0.1667, 0.5151], ["Si", 0.6667, 0.5, 0.5151], ["Si", 0.8333, 0.8333, 0.5151], ["Si", 0.6667, 1.0, 0.5151], ["Si", 0.8333, 0.3333, 0.5151], ["Si", 0.0, 0.6667, 0.5151], ["Si", 0.0, 0.1667, 0.5151], ["C", 0.1667, 0.6667, 0.5006], ["C", 0.3333, 0.0, 0.5006], ["C", 0.1667, 0.1667, 0.5006], ["C", 0.3333, 0.5, 0.5006], ["C", 0.5, 0.8333, 0.5006], ["C", 0.5, 0.3333, 0.5006], ["C", 0.6667, 0.6667, 0.5006], ["C", 0.8333, 0.0, 0.5006], ["C", 0.6667, 0.1667, 0.5006], ["C", 0.8333, 0.5, 0.5006], ["C", 0.0, 0.8333, 0.5006], ["C", 0.0, 0.3333, 0.5006], ["Si", 0.1667, 0.6667, 0.4571], ["Si", 0.3333, 0.0, 0.4571], ["Si", 0.1667, 0.1667, 0.4571], ["Si", 0.3333, 0.5, 0.4571], ["Si", 0.5, 0.8333, 0.4571], ["Si", 0.5, 0.3333, 0.4571], ["Si", 0.6667, 0.6667, 0.4571], ["Si", 0.8333, 0.0, 0.4571], ["Si", 0.6667, 0.1667, 0.4571], ["Si", 0.8333, 0.5, 0.4571], ["Si", 0.0, 0.8333, 0.4571], ["Si", 0.0, 0.3333, 0.4571], ["C", 1.0, 0.5, 0.4428], ["C", 0.1667, 0.8333, 0.4428], ["C", 0.0, 0.0, 0.4428], ["C", 0.1667, 0.3333, 0.4428], ["C", 0.3333, 0.6667, 0.4428], ["C", 0.3333, 0.1667, 0.4428], ["C", 0.5, 0.5, 0.4428], ["C", 0.6667, 0.8333, 0.4428], ["C", 0.5, 1.0, 0.4428], ["C", 0.6667, 0.3333, 0.4428], ["C", 0.8333, 0.6667, 0.4428], ["C", 0.8333, 0.1667, 0.4428], ["Si", 1.0, 0.5, 0.3992], ["Si", 0.1667, 0.8333, 0.3992], ["Si", 0.0, 0.0, 0.3992], ["Si", 0.1667, 0.3333, 0.3992], ["Si", 0.3333, 0.6667, 0.3992], ["Si", 0.3333, 0.1667, 0.3992], ["Si", 0.5, 0.5, 0.3992], ["Si", 0.6667, 0.8333, 0.3992], ["Si", 0.5, 1.0, 0.3992], ["Si", 0.6667, 0.3333, 0.3992], ["Si", 0.8333, 0.6667, 0.3992], ["Si", 0.8333, 0.1667, 0.3992], ["C", 0.1667, 0.6667, 0.3846], ["C", 0.3333, 0.0, 0.3846], ["C", 0.1667, 0.1667, 0.3846], ["C", 0.3333, 0.5, 0.3846], ["C", 0.5, 0.8333, 0.3846], ["C", 0.5, 0.3333, 0.3846], ["C", 0.6667, 0.6667, 0.3846], ["C", 0.8333, 0.0, 0.3846], ["C", 0.6667, 0.1667, 0.3846], ["C", 0.8333, 0.5, 0.3846], ["C", 0.0, 0.8333, 0.3846], ["C", 0.0, 0.3333, 0.3846], ["H", 0.1667, 0.6667, 0.36], ["H", 0.3333, 0.0, 0.36], ["H", 0.1667, 0.1667, 0.36], ["H", 0.3333, 0.5, 0.36], ["H", 0.5, 0.8333, 0.36], ["H", 0.5, 0.3333, 0.36], ["H", 0.6667, 0.6667, 0.36], ["H", 0.8333, 0.0, 0.36], ["H", 0.6667, 0.1667, 0.36], ["H", 0.8333, 0.5, 0.36], ["H", 0.0, 0.8333, 0.36], ["H", 0.0, 0.3333, 0.36], ["Si", 0.999, 0.5053, 0.0015], ["Si", 0.1662, 0.8346, 0.0005], ["Si", 0.9994, 0.0028, 0.9998], ["Si", 0.1666, 0.3415, 0.9972], ["Si", 0.336, 0.6699, 0.9987], ["Si", 0.3343, 0.1677, 0.9999], ["Si", 0.4975, 0.4992, 0.0004], ["Si", 0.6674, 0.8392, 0.0009], ["Si", 0.4998, 0.0028, 0.0001], ["Si", 0.6655, 0.3377, 0.9999], ["Si", 0.8377, 0.6714, 0.0024], ["Si", 0.8335, 0.1712, 0.9999], ["C", 0.1695, 0.6681, 0.0146], ["C", 0.3333, 0.0015, 0.0145], ["C", 0.167, 0.1722, 0.0125], ["C", 0.3333, 0.5026, 0.0135], ["C", 0.5, 0.8355, 0.0145], ["C", 0.4993, 0.3358, 0.015], ["C", 0.6661, 0.6691, 0.0136], ["C", 0.8331, 0.0043, 0.0146], ["C", 0.6671, 0.1705, 0.0138], ["C", 0.8321, 0.5024, 0.0156], ["C", 0.0011, 0.8385, 0.0156], ["C", 0.9998, 0.3366, 0.0138], ["Si", 0.1677, 0.6669, 0.0579], ["Si", 0.3333, 0.0002, 0.0579], ["Si", 0.1668, 0.168, 0.0571], ["Si", 0.3328, 0.5, 0.0576], ["Si", 0.4996, 0.8335, 0.058], ["Si", 0.4997, 0.3337, 0.0581], ["Si", 0.6664, 0.667, 0.058], ["Si", 0.8332, 0.0008, 0.0581], ["Si", 0.6668, 0.1674, 0.0577], ["Si", 0.833, 0.5001, 0.0586], ["Si", 0.0005, 0.8346, 0.0584], ["Si", 0.0002, 0.3337, 0.0577], ["C", 0.1667, 0.5, 0.0724], ["C", 0.3333, 0.8333, 0.0724], ["C", 0.1667, 1.0, 0.0724], ["C", 0.3333, 0.3333, 0.0724], ["C", 0.5, 0.6667, 0.0724], ["C", 0.5, 0.1667, 0.0724], ["C", 0.6667, 0.5, 0.0724], ["C", 0.8333, 0.8333, 0.0724], ["C", 0.6667, 1.0, 0.0724], ["C", 0.8333, 0.3333, 0.0724], ["C", 0.0, 0.6667, 0.0724], ["C", 0.0, 0.1667, 0.0724], ["Si", 0.1667, 0.5, 0.116], ["Si", 0.3333, 0.8333, 0.116], ["Si", 0.1667, 1.0, 0.116], ["Si", 0.3333, 0.3333, 0.116], ["Si", 0.5, 0.6667, 0.116], ["Si", 0.5, 0.1667, 0.116], ["Si", 0.6667, 0.5, 0.116], ["Si", 0.8333, 0.8333, 0.116], ["Si", 0.6667, 1.0, 0.116], ["Si", 0.8333, 0.3333, 0.116], ["Si", 0.0, 0.6667, 0.116], ["Si", 0.0, 0.1667, 0.116], ["C", 0.1667, 0.6667, 0.1305], ["C", 0.3333, 0.0, 0.1305], ["C", 0.1667, 0.1667, 0.1305], ["C", 0.3333, 0.5, 0.1305], ["C", 0.5, 0.8333, 0.1305], ["C", 0.5, 0.3333, 0.1305], ["C", 0.6667, 0.6667, 0.1305], ["C", 0.8333, 0.0, 0.1305], ["C", 0.6667, 0.1667, 0.1305], ["C", 0.8333, 0.5, 0.1305], ["C", 0.0, 0.8333, 0.1305], ["C", 0.0, 0.3333, 0.1305], ["Si", 0.1667, 0.6667, 0.174], ["Si", 0.3333, 0.0, 0.174], ["Si", 0.1667, 0.1667, 0.174], ["Si", 0.3333, 0.5, 0.174], ["Si", 0.5, 0.8333, 0.174], ["Si", 0.5, 0.3333, 0.174], ["Si", 0.6667, 0.6667, 0.174], ["Si", 0.8333, 0.0, 0.174], ["Si", 0.6667, 0.1667, 0.174], ["Si", 0.8333, 0.5, 0.174], ["Si", 0.0, 0.8333, 0.174], ["Si", 0.0, 0.3333, 0.174], ["C", 1.0, 0.5, 0.1883], ["C", 0.1667, 0.8333, 0.1883], ["C", 0.0, 0.0, 0.1883], ["C", 0.1667, 0.3333, 0.1883], ["C", 0.3333, 0.6667, 0.1883], ["C", 0.3333, 0.1667, 0.1883], ["C", 0.5, 0.5, 0.1883], ["C", 0.6667, 0.8333, 0.1883], ["C", 0.5, 1.0, 0.1883], ["C", 0.6667, 0.3333, 0.1883], ["C", 0.8333, 0.6667, 0.1883], ["C", 0.8333, 0.1667, 0.1883], ["Si", 1.0, 0.5, 0.2319], ["Si", 0.1667, 0.8333, 0.2319], ["Si", 0.0, 0.0, 0.2319], ["Si", 0.1667, 0.3333, 0.2319], ["Si", 0.3333, 0.6667, 0.2319], ["Si", 0.3333, 0.1667, 0.2319], ["Si", 0.5, 0.5, 0.2319], ["Si", 0.6667, 0.8333, 0.2319], ["Si", 0.5, 1.0, 0.2319], ["Si", 0.6667, 0.3333, 0.2319], ["Si", 0.8333, 0.6667, 0.2319], ["Si", 0.8333, 0.1667, 0.2319], ["C", 0.1667, 0.6667, 0.2465], ["C", 0.3333, 0.0, 0.2465], ["C", 0.1667, 0.1667, 0.2465], ["C", 0.3333, 0.5, 0.2465], ["C", 0.5, 0.8333, 0.2465], ["C", 0.5, 0.3333, 0.2465], ["C", 0.6667, 0.6667, 0.2465], ["C", 0.8333, 0.0, 0.2465], ["C", 0.6667, 0.1667, 0.2465], ["C", 0.8333, 0.5, 0.2465], ["C", 0.0, 0.8333, 0.2465], ["C", 0.0, 0.3333, 0.2465], ["H", 0.1667, 0.6667, 0.2711], ["H", 0.3333, 0.0, 0.2711], ["H", 0.1667, 0.1667, 0.2711], ["H", 0.3333, 0.5, 0.2711], ["H", 0.5, 0.8333, 0.2711], ["H", 0.5, 0.3333, 0.2711], ["H", 0.6667, 0.6667, 0.2711], ["H", 0.8333, 0.0, 0.2711], ["H", 0.6667, 0.1667, 0.2711], ["H", 0.8333, 0.5, 0.2711], ["H", 0.0, 0.8333, 0.2711], ["H", 0.0, 0.3333, 0.2711], ["O", 0.9852, 0.5148, 0.9638], ["O", 0.9988, 0.429, 0.7292], ["Hf", 0.4764, 0.1787, 0.6989], ["O", 0.679, 0.5225, 0.9087], ["Hf", 0.9033, 0.5803, 0.7654], ["O", 0.5135, 0.1614, 0.9008], ["O", 0.6562, 0.341, 0.9626], ["O", 0.1369, 0.2952, 0.7302], ["O", 0.8588, 0.0395, 0.7177], ["O", 0.2029, 0.959, 0.8377], ["Hf", 0.537, 0.4341, 0.7676], ["Hf", 0.715, 0.8082, 0.7584], ["O", 0.5619, 0.6086, 0.8499], ["O", 0.26, 0.5749, 0.8139], ["Hf", 0.1685, 0.706, 0.819], ["O", 0.8585, 0.9411, 0.7913], ["O", 0.8512, 0.7743, 0.8543], ["Hf", 0.1545, 0.4289, 0.7684], ["O", 0.5123, 0.5165, 0.6676], ["Hf", 0.1577, 0.2038, 0.8798], ["O", 0.982, 0.0018, 0.9625], ["O", 0.2624, 0.4385, 0.8746], ["Be", 0.6252, 0.5089, 0.8383], ["O", 0.3391, 0.3265, 0.9138], ["O", 0.8032, 0.7822, 0.7147], ["O", 0.339, 0.1694, 0.6681], ["Hf", 0.6649, 0.0145, 0.7014], ["O", 0.0936, 0.006, 0.7251], ["O", 0.1671, 0.0532, 0.7881], ["Hf", 0.4779, 0.8524, 0.9312], ["O", 0.568, 0.8484, 0.7302], ["Be", 0.1442, 0.6754, 0.8987], ["Hf", 0.6771, 0.805, 0.8716], ["O", 0.821, 0.5353, 0.7188], ["Hf", 0.4942, 0.2906, 0.9322], ["O", 0.9957, 0.1997, 0.9093], ["O", 0.1458, 0.8138, 0.9643], ["O", 0.5134, 0.4001, 0.8163], ["Hf", 0.8531, 0.0194, 0.9324], ["O", 0.1523, 0.8289, 0.6686], ["Hf", 0.6821, 0.66, 0.9384], ["O", 0.0074, 0.4894, 0.6694], ["Hf", 0.9672, 0.3704, 0.9308], ["O", 0.4651, 0.1977, 0.7753], ["O", 0.4996, 0.4995, 0.9612], ["Hf", 0.8538, 0.1198, 0.8167], ["O", 0.5497, 0.7665, 0.7868], ["O", 0.5279, 0.3629, 0.7228], ["O", 0.8199, 0.2315, 0.8481], ["Be", 0.6295, 0.2213, 0.7771], ["O", 0.3511, 0.1705, 0.9628], ["O", 0.512, 0.6783, 0.9107], ["O", 0.289, 0.5904, 0.735], ["Hf", 0.3358, 0.9852, 0.8745], ["Hf", 0.8778, 0.6294, 0.8801], ["Be", 0.0434, 0.1276, 0.7244], ["O", 0.0114, 0.2632, 0.7927], ["O", 0.3567, 0.6751, 0.9603], ["Hf", 0.3573, 0.4752, 0.8313], ["O", 0.5027, 0.9942, 0.9626], ["O", 0.8221, 0.1888, 0.6701], ["O", 0.6637, 0.3469, 0.6695], ["Hf", 0.6859, 0.2711, 0.8679], ["O", 0.1637, 0.3288, 0.6679], ["O", 0.1655, 0.3716, 0.9596], ["Hf", 0.1712, 0.4703, 0.6983], ["O", 0.312, 0.8691, 0.7868], ["Hf", 0.002, 0.919, 0.8198], ["O", 0.8285, 0.3754, 0.9024], ["Hf", 0.6553, 0.5639, 0.7003], ["O", 0.8427, 0.1769, 0.961], ["O", 0.8346, 0.6677, 0.6677], ["O", 0.003, 0.7448, 0.8005], ["O", 0.6663, 0.9285, 0.8398], ["Be", 0.8362, 0.9198, 0.691], ["O", 0.0525, 0.5465, 0.7852], ["O", 0.2616, 0.2558, 0.8387], ["O", 0.6889, 0.8706, 0.6704], ["Be", 0.4515, 0.6825, 0.7333], ["O", 0.8478, 0.6731, 0.9641], ["Hf", 0.3133, 0.4961, 0.9223], ["O", 0.6721, 0.8436, 0.9619], ["O", 0.9832, 0.0732, 0.8474], ["O", 0.7348, 0.467, 0.8512], ["O", 0.2098, 0.0582, 0.8917], ["O", 0.0699, 0.6573, 0.862], ["Hf", 0.3522, 0.163, 0.8142], ["O", 0.3654, 0.0117, 0.7246], ["O", 0.8137, 0.8292, 0.9099], ["O", 0.3655, 0.836, 0.8441], ["Hf", 0.2167, 0.9475, 0.7553], ["O", 0.1464, 0.533, 0.9125], ["O", 0.5151, 0.0238, 0.6704], ["Hf", 0.5047, 0.9015, 0.8073], ["O", 0.7332, 0.6334, 0.7739], ["O", 0.975, 0.9671, 0.6695], ["Be", 0.0086, 0.6872, 0.9503], ["O", 0.7245, 0.3877, 0.7748], ["O", 0.3115, 0.8247, 0.9048], ["Hf", 0.8382, 0.3704, 0.7], ["O", 0.3403, 0.4173, 0.782], ["O", 0.67, 0.1911, 0.7202], ["O", 0.5451, 0.603, 0.7356], ["O", 0.6608, 0.1002, 0.7917], ["O", 0.0666, 0.7543, 0.7381], ["O", 0.0119, 0.6847, 0.9151], ["Hf", 0.0097, 0.8183, 0.6987], ["O", 0.6636, 0.9599, 0.9054], ["O", 0.3133, 0.6391, 0.6705], ["O", 0.49, 0.1349, 0.8428]]}, "structure_after_r2scan": {"lattice_angstrom": [[9.228, 5.328, 0.0], [-9.228, 5.328, 0.0], [0.0, 0.0, 43.424]], "sites_fractional": [["Si", 0.0023, 0.4981, 0.6308], ["Si", 0.1652, 0.8309, 0.6308], ["Si", 0.9957, 0.993, 0.6317], ["Si", 0.1666, 0.3304, 0.631], ["Si", 0.3295, 0.661, 0.6328], ["Si", 0.3321, 0.1653, 0.6307], ["Si", 0.4993, 0.501, 0.6302], ["Si", 0.6691, 0.8371, 0.6315], ["Si", 0.4999, 0.0007, 0.6316], ["Si", 0.6642, 0.3339, 0.6306], ["Si", 0.8334, 0.6647, 0.6297], ["Si", 0.8326, 0.1699, 0.6318], ["C", 0.1667, 0.6654, 0.6169], ["C", 0.3331, 0.9982, 0.617], ["C", 0.1634, 0.1618, 0.6175], ["C", 0.3324, 0.4983, 0.6164], ["C", 0.4984, 0.8315, 0.6186], ["C", 0.4988, 0.3335, 0.6163], ["C", 0.6677, 0.6692, 0.6167], ["C", 0.8342, 0.0029, 0.6172], ["C", 0.6653, 0.1672, 0.6168], ["C", 0.8338, 0.4976, 0.6168], ["C", 0.9994, 0.8312, 0.6158], ["C", 0.0, 0.3319, 0.6166], ["Si", 0.1667, 0.6662, 0.5734], ["Si", 0.3334, 0.9995, 0.5734], ["Si", 0.1657, 0.1654, 0.5736], ["Si", 0.333, 0.4998, 0.5733], ["Si", 0.4993, 0.8326, 0.5739], ["Si", 0.4997, 0.3332, 0.573], ["Si", 0.6669, 0.6676, 0.5732], ["Si", 0.8338, 0.0009, 0.5735], ["Si", 0.6664, 0.1668, 0.5733], ["Si", 0.8336, 0.4993, 0.5731], ["Si", 0.9999, 0.8331, 0.5729], ["Si", 0.9998, 0.3328, 0.5732], ["C", 0.1667, 0.5, 0.5587], ["C", 0.3333, 0.8333, 0.5587], ["C", 0.1667, 1.0, 0.5587], ["C", 0.3333, 0.3333, 0.5587], ["C", 0.5, 0.6667, 0.5587], ["C", 0.5, 0.1667, 0.5587], ["C", 0.6667, 0.5, 0.5587], ["C", 0.8333, 0.8333, 0.5587], ["C", 0.6667, 1.0, 0.5587], ["C", 0.8333, 0.3333, 0.5587], ["C", 0.0, 0.6667, 0.5587], ["C", 0.0, 0.1667, 0.5587], ["Si", 0.1667, 0.5, 0.5151], ["Si", 0.3333, 0.8333, 0.5151], ["Si", 0.1667, 1.0, 0.5151], ["Si", 0.3333, 0.3333, 0.5151], ["Si", 0.5, 0.6667, 0.5151], ["Si", 0.5, 0.1667, 0.5151], ["Si", 0.6667, 0.5, 0.5151], ["Si", 0.8333, 0.8333, 0.5151], ["Si", 0.6667, 1.0, 0.5151], ["Si", 0.8333, 0.3333, 0.5151], ["Si", 0.0, 0.6667, 0.5151], ["Si", 0.0, 0.1667, 0.5151], ["C", 0.1667, 0.6667, 0.5006], ["C", 0.3333, 0.0, 0.5006], ["C", 0.1667, 0.1667, 0.5006], ["C", 0.3333, 0.5, 0.5006], ["C", 0.5, 0.8333, 0.5006], ["C", 0.5, 0.3333, 0.5006], ["C", 0.6667, 0.6667, 0.5006], ["C", 0.8333, 0.0, 0.5006], ["C", 0.6667, 0.1667, 0.5006], ["C", 0.8333, 0.5, 0.5006], ["C", 0.0, 0.8333, 0.5006], ["C", 0.0, 0.3333, 0.5006], ["Si", 0.1667, 0.6667, 0.4571], ["Si", 0.3333, 0.0, 0.4571], ["Si", 0.1667, 0.1667, 0.4571], ["Si", 0.3333, 0.5, 0.4571], ["Si", 0.5, 0.8333, 0.4571], ["Si", 0.5, 0.3333, 0.4571], ["Si", 0.6667, 0.6667, 0.4571], ["Si", 0.8333, 0.0, 0.4571], ["Si", 0.6667, 0.1667, 0.4571], ["Si", 0.8333, 0.5, 0.4571], ["Si", 0.0, 0.8333, 0.4571], ["Si", 0.0, 0.3333, 0.4571], ["C", 1.0, 0.5, 0.4428], ["C", 0.1667, 0.8333, 0.4428], ["C", 0.0, 0.0, 0.4428], ["C", 0.1667, 0.3333, 0.4428], ["C", 0.3333, 0.6667, 0.4428], ["C", 0.3333, 0.1667, 0.4428], ["C", 0.5, 0.5, 0.4428], ["C", 0.6667, 0.8333, 0.4428], ["C", 0.5, 1.0, 0.4428], ["C", 0.6667, 0.3333, 0.4428], ["C", 0.8333, 0.6667, 0.4428], ["C", 0.8333, 0.1667, 0.4428], ["Si", 1.0, 0.5, 0.3992], ["Si", 0.1667, 0.8333, 0.3992], ["Si", 0.0, 0.0, 0.3992], ["Si", 0.1667, 0.3333, 0.3992], ["Si", 0.3333, 0.6667, 0.3992], ["Si", 0.3333, 0.1667, 0.3992], ["Si", 0.5, 0.5, 0.3992], ["Si", 0.6667, 0.8333, 0.3992], ["Si", 0.5, 1.0, 0.3992], ["Si", 0.6667, 0.3333, 0.3992], ["Si", 0.8333, 0.6667, 0.3992], ["Si", 0.8333, 0.1667, 0.3992], ["C", 0.1667, 0.6667, 0.3846], ["C", 0.3333, 0.0, 0.3846], ["C", 0.1667, 0.1667, 0.3846], ["C", 0.3333, 0.5, 0.3846], ["C", 0.5, 0.8333, 0.3846], ["C", 0.5, 0.3333, 0.3846], ["C", 0.6667, 0.6667, 0.3846], ["C", 0.8333, 0.0, 0.3846], ["C", 0.6667, 0.1667, 0.3846], ["C", 0.8333, 0.5, 0.3846], ["C", 0.0, 0.8333, 0.3846], ["C", 0.0, 0.3333, 0.3846], ["H", 0.1667, 0.6667, 0.36], ["H", 0.3333, 0.0, 0.36], ["H", 0.1667, 0.1667, 0.36], ["H", 0.3333, 0.5, 0.36], ["H", 0.5, 0.8333, 0.36], ["H", 0.5, 0.3333, 0.36], ["H", 0.6667, 0.6667, 0.36], ["H", 0.8333, 0.0, 0.36], ["H", 0.6667, 0.1667, 0.36], ["H", 0.8333, 0.5, 0.36], ["H", 0.0, 0.8333, 0.36], ["H", 0.0, 0.3333, 0.36], ["Si", 0.999, 0.5022, 0.0014], ["Si", 0.1661, 0.832, 0.0002], ["Si", 0.9992, 0.0, 0.9996], ["Si", 0.1665, 0.3381, 0.9975], ["Si", 0.3359, 0.6669, 0.9988], ["Si", 0.3342, 0.1649, 0.9999], ["Si", 0.4968, 0.4962, 0.0002], ["Si", 0.667, 0.8365, 0.0006], ["Si", 0.4995, 0.9997, 0.9998], ["Si", 0.6653, 0.3349, 0.9999], ["Si", 0.8386, 0.6688, 0.0022], ["Si", 0.8332, 0.1686, 0.9996], ["C", 0.1694, 0.6658, 0.0145], ["C", 0.3332, 0.9989, 0.0144], ["C", 0.1669, 0.1694, 0.0124], ["C", 0.3332, 0.5, 0.0136], ["C", 0.5, 0.8332, 0.0144], ["C", 0.4991, 0.3334, 0.0149], ["C", 0.6665, 0.6668, 0.0132], ["C", 0.833, 0.002, 0.0143], ["C", 0.6668, 0.1678, 0.0136], ["C", 0.8324, 0.5, 0.0155], ["C", 0.0014, 0.8364, 0.0154], ["C", 0.9998, 0.3341, 0.0137], ["Si", 0.1677, 0.6665, 0.0578], ["Si", 0.3332, 0.9995, 0.0578], ["Si", 0.1667, 0.1674, 0.057], ["Si", 0.3328, 0.4995, 0.0576], ["Si", 0.4996, 0.8331, 0.0579], ["Si", 0.4997, 0.3333, 0.058], ["Si", 0.6664, 0.6665, 0.0578], ["Si", 0.833, 0.0005, 0.0579], ["Si", 0.6667, 0.1668, 0.0576], ["Si", 0.833, 0.4997, 0.0585], ["Si", 0.0006, 0.8343, 0.0583], ["Si", 0.0001, 0.3332, 0.0576], ["C", 0.1667, 0.5, 0.0724], ["C", 0.3333, 0.8333, 0.0724], ["C", 0.1667, 1.0, 0.0724], ["C", 0.3333, 0.3333, 0.0724], ["C", 0.5, 0.6667, 0.0724], ["C", 0.5, 0.1667, 0.0724], ["C", 0.6667, 0.5, 0.0724], ["C", 0.8333, 0.8333, 0.0724], ["C", 0.6667, 1.0, 0.0724], ["C", 0.8333, 0.3333, 0.0724], ["C", 0.0, 0.6667, 0.0724], ["C", 0.0, 0.1667, 0.0724], ["Si", 0.1667, 0.5, 0.116], ["Si", 0.3333, 0.8333, 0.116], ["Si", 0.1667, 1.0, 0.116], ["Si", 0.3333, 0.3333, 0.116], ["Si", 0.5, 0.6667, 0.116], ["Si", 0.5, 0.1667, 0.116], ["Si", 0.6667, 0.5, 0.116], ["Si", 0.8333, 0.8333, 0.116], ["Si", 0.6667, 1.0, 0.116], ["Si", 0.8333, 0.3333, 0.116], ["Si", 0.0, 0.6667, 0.116], ["Si", 0.0, 0.1667, 0.116], ["C", 0.1667, 0.6667, 0.1305], ["C", 0.3333, 0.0, 0.1305], ["C", 0.1667, 0.1667, 0.1305], ["C", 0.3333, 0.5, 0.1305], ["C", 0.5, 0.8333, 0.1305], ["C", 0.5, 0.3333, 0.1305], ["C", 0.6667, 0.6667, 0.1305], ["C", 0.8333, 0.0, 0.1305], ["C", 0.6667, 0.1667, 0.1305], ["C", 0.8333, 0.5, 0.1305], ["C", 0.0, 0.8333, 0.1305], ["C", 0.0, 0.3333, 0.1305], ["Si", 0.1667, 0.6667, 0.174], ["Si", 0.3333, 0.0, 0.174], ["Si", 0.1667, 0.1667, 0.174], ["Si", 0.3333, 0.5, 0.174], ["Si", 0.5, 0.8333, 0.174], ["Si", 0.5, 0.3333, 0.174], ["Si", 0.6667, 0.6667, 0.174], ["Si", 0.8333, 0.0, 0.174], ["Si", 0.6667, 0.1667, 0.174], ["Si", 0.8333, 0.5, 0.174], ["Si", 0.0, 0.8333, 0.174], ["Si", 0.0, 0.3333, 0.174], ["C", 1.0, 0.5, 0.1883], ["C", 0.1667, 0.8333, 0.1883], ["C", 0.0, 0.0, 0.1883], ["C", 0.1667, 0.3333, 0.1883], ["C", 0.3333, 0.6667, 0.1883], ["C", 0.3333, 0.1667, 0.1883], ["C", 0.5, 0.5, 0.1883], ["C", 0.6667, 0.8333, 0.1883], ["C", 0.5, 1.0, 0.1883], ["C", 0.6667, 0.3333, 0.1883], ["C", 0.8333, 0.6667, 0.1883], ["C", 0.8333, 0.1667, 0.1883], ["Si", 1.0, 0.5, 0.2319], ["Si", 0.1667, 0.8333, 0.2319], ["Si", 0.0, 0.0, 0.2319], ["Si", 0.1667, 0.3333, 0.2319], ["Si", 0.3333, 0.6667, 0.2319], ["Si", 0.3333, 0.1667, 0.2319], ["Si", 0.5, 0.5, 0.2319], ["Si", 0.6667, 0.8333, 0.2319], ["Si", 0.5, 1.0, 0.2319], ["Si", 0.6667, 0.3333, 0.2319], ["Si", 0.8333, 0.6667, 0.2319], ["Si", 0.8333, 0.1667, 0.2319], ["C", 0.1667, 0.6667, 0.2465], ["C", 0.3333, 0.0, 0.2465], ["C", 0.1667, 0.1667, 0.2465], ["C", 0.3333, 0.5, 0.2465], ["C", 0.5, 0.8333, 0.2465], ["C", 0.5, 0.3333, 0.2465], ["C", 0.6667, 0.6667, 0.2465], ["C", 0.8333, 0.0, 0.2465], ["C", 0.6667, 0.1667, 0.2465], ["C", 0.8333, 0.5, 0.2465], ["C", 0.0, 0.8333, 0.2465], ["C", 0.0, 0.3333, 0.2465], ["H", 0.1667, 0.6667, 0.2711], ["H", 0.3333, 0.0, 0.2711], ["H", 0.1667, 0.1667, 0.2711], ["H", 0.3333, 0.5, 0.2711], ["H", 0.5, 0.8333, 0.2711], ["H", 0.5, 0.3333, 0.2711], ["H", 0.6667, 0.6667, 0.2711], ["H", 0.8333, 0.0, 0.2711], ["H", 0.6667, 0.1667, 0.2711], ["H", 0.8333, 0.5, 0.2711], ["H", 0.0, 0.8333, 0.2711], ["H", 0.0, 0.3333, 0.2711], ["O", 0.9862, 0.5088, 0.9636], ["O", 0.9983, 0.4224, 0.7288], ["Hf", 0.4732, 0.165, 0.6986], ["O", 0.6749, 0.5118, 0.9094], ["Hf", 0.9023, 0.5591, 0.7648], ["O", 0.5142, 0.1465, 0.9021], ["O", 0.6569, 0.338, 0.9625], ["O", 0.1257, 0.2759, 0.7307], ["O", 0.8543, 0.0237, 0.7176], ["O", 0.197, 0.9399, 0.838], ["Hf", 0.5381, 0.4198, 0.7674], ["Hf", 0.7209, 0.7942, 0.7564], ["O", 0.5594, 0.5897, 0.8505], ["O", 0.2703, 0.5722, 0.8147], ["Hf", 0.1649, 0.6888, 0.8188], ["O", 0.8538, 0.9196, 0.7913], ["O", 0.8473, 0.7486, 0.8553], ["Hf", 0.1494, 0.4042, 0.7676], ["O", 0.5106, 0.5108, 0.6675], ["Hf", 0.1555, 0.1941, 0.8796], ["O", 0.9803, 0.9964, 0.9623], ["O", 0.2602, 0.424, 0.8744], ["Be", 0.6209, 0.4895, 0.8386], ["O", 0.3409, 0.3181, 0.9134], ["O", 0.7997, 0.7688, 0.7136], ["O", 0.3401, 0.1647, 0.668], ["Hf", 0.6588, 0.9986, 0.7013], ["O", 0.0868, 0.99, 0.7256], ["O", 0.1601, 0.0321, 0.7887], ["Hf", 0.4798, 0.8462, 0.9313], ["O", 0.5695, 0.835, 0.7299], ["Be", 0.1465, 0.6644, 0.899], ["Hf", 0.677, 0.7858, 0.8717], ["O", 0.816, 0.5195, 0.7185], ["Hf", 0.4946, 0.2814, 0.9321], ["O", 0.9945, 0.1929, 0.909], ["O", 0.1473, 0.8108, 0.9639], ["O", 0.509, 0.3841, 0.8162], ["Hf", 0.8512, 0.0124, 0.9322], ["O", 0.1523, 0.8254, 0.6682], ["Hf", 0.6835, 0.6535, 0.9387], ["O", 0.0051, 0.4856, 0.6693], ["Hf", 0.969, 0.364, 0.9307], ["O", 0.4585, 0.1765, 0.7757], ["O", 0.4975, 0.4945, 0.9611], ["Hf", 0.8476, 0.096, 0.817], ["O", 0.5321, 0.7358, 0.7813], ["O", 0.5223, 0.3466, 0.7228], ["O", 0.8077, 0.2008, 0.8491], ["Be", 0.6218, 0.1996, 0.7778], ["O", 0.3511, 0.1667, 0.9629], ["O", 0.5121, 0.6689, 0.9106], ["O", 0.2902, 0.5758, 0.7369], ["Hf", 0.3328, 0.9719, 0.8746], ["Hf", 0.8758, 0.5994, 0.8807], ["Be", 0.0351, 0.1101, 0.7242], ["O", 0.0055, 0.2448, 0.7942], ["O", 0.3584, 0.6695, 0.9605], ["Hf", 0.3552, 0.4604, 0.8312], ["O", 0.5028, 0.9889, 0.9623], ["O", 0.821, 0.18, 0.6699], ["O", 0.6628, 0.3407, 0.6695], ["Hf", 0.6804, 0.2497, 0.8685], ["O", 0.166, 0.3313, 0.6683], ["O", 0.1653, 0.3648, 0.9596], ["Hf", 0.1771, 0.4758, 0.698], ["O", 0.3063, 0.8477, 0.7858], ["Hf", 0.9961, 0.8955, 0.8207], ["O", 0.835, 0.3755, 0.9008], ["Hf", 0.6504, 0.5479, 0.7], ["O", 0.8429, 0.1732, 0.9607], ["O", 0.833, 0.6586, 0.6674], ["O", 0.998, 0.7234, 0.8005], ["O", 0.6575, 0.8948, 0.8375], ["Be", 0.8325, 0.9074, 0.6903], ["O", 0.0509, 0.5262, 0.7858], ["O", 0.2501, 0.2395, 0.8377], ["O", 0.6873, 0.8626, 0.6697], ["Be", 0.454, 0.6738, 0.7433], ["O", 0.8503, 0.6694, 0.964], ["Hf", 0.3159, 0.4871, 0.9229], ["O", 0.6698, 0.8391, 0.9616], ["O", 0.974, 0.0495, 0.848], ["O", 0.726, 0.4424, 0.8512], ["O", 0.2125, 0.052, 0.891], ["O", 0.0699, 0.6393, 0.8622], ["Hf", 0.3454, 0.148, 0.8143], ["O", 0.3586, 0.9976, 0.7239], ["O", 0.8128, 0.8225, 0.9105], ["O", 0.3649, 0.8278, 0.8434], ["Hf", 0.2126, 0.9314, 0.7553], ["O", 0.1491, 0.5228, 0.9125], ["O", 0.5133, 0.0152, 0.67], ["Hf", 0.4965, 0.873, 0.806], ["O", 0.7366, 0.618, 0.773], ["O", 0.9727, 0.9586, 0.6694], ["Be", 0.011, 0.6824, 0.9504], ["O", 0.7196, 0.3666, 0.7746], ["O", 0.3114, 0.8122, 0.9045], ["Hf", 0.8364, 0.3565, 0.6994], ["O", 0.3357, 0.3981, 0.782], ["O", 0.6666, 0.1776, 0.7195], ["O", 0.5463, 0.5872, 0.7363], ["O", 0.6504, 0.0745, 0.7917], ["O", 0.0623, 0.7386, 0.7377], ["O", 0.0134, 0.6733, 0.9153], ["Hf", 0.0069, 0.8051, 0.6983], ["O", 0.6624, 0.9514, 0.9047], ["O", 0.3112, 0.6402, 0.6701], ["O", 0.4841, 0.1268, 0.8439]]}, "definitions": "The barrier for holes is the channel's valence edge less the insulator's, and that for electrons is the insulator's conduction edge less the channel's. By our own rule, the glass's valence edge passes over one filled level for every 20 anions, which in oxides usually puts it 0.2 to 0.7 eV under the highest, and with nitrogen can put it further. Its conduction edge passes over up to as many empty levels that are spread over fewer than ten atoms.", "notes_on_the_results": {"known_limit": "Against 12 measured cases on GaN and SiC, ten of this method's conduction edges were within about 0.8 eV, as often high as low. MgO's was about 3 eV too low, and that of an oxide of Al and Ti 1.5 eV too high. So a change in the barrier for electrons between insulators was no better than predicting none. "}, "run_times": ["r²SCAN and HSE06 on the channel's crystal (8 atoms): 8 s on 16 vCPUs (Intel Xeon).", "melt, quench and vibrations of the glass with PET-MAD, 6 runs (98 atoms): 2,570 to 3,251 s each on 4 vCPUs (AMD EPYC).", "r²SCAN relaxation of the glass in the DFT code, 6 runs (98 atoms): 114 to 414 s each on 16 vCPUs (AMD EPYC, Intel Xeon).", "levels of the glass in the DFT code, once with HSE06 and twice with dielectric-dependent PBE0, 6 runs (98 atoms): 385 to 1,327 s each on 16 vCPUs (AMD EPYC, Intel Xeon).", "melt and quench of the insulator on the channel with PET-MAD, 10 runs (278 atoms): 1,221 to 2,126 s each on 16 vCPUs (AMD EPYC).", "r²SCAN relaxation of the stack in the DFT code, 10 runs (374 atoms): 229 to 441 s each on 16 vCPUs (AMD EPYC, Intel Xeon)."]}